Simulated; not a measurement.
{"formula": "Sc2CoPt", "space_group": "P4/mmm", "property": "relaxed structure and formation energy", "method": {"name": "r²SCAN", "program": "dft", "known_error": "On magnetic metals in our tests, it missed measured formation enthalpies by 0.08 eV per atom and volumes by 2% on average. Its competing phases and elements may have used any of our builds. Put on one zero, their energies agreed within 0.13 meV per atom in nine of ten, but about one magnetic run in fifty ended in another state."}, "notes": ["A learned potential took the relaxation's first steps, and DFT finished it. No distortion of lower symmetry was looked for, except any that an order of spins or orbitals brings, so the crystal may be unstable against one.", "The values with spin–orbit coupling rest on a further run, with no atom moved and the spins started along c. All the others leave it out.", "The hull is built from a list of measured and predicted phases of these elements, in the same method. Most of those were relaxed by a learned potential and then loosely by DFT, which in a few left the potential's cell as it was.", "In our tests the cohesive energies of 22 transition metals missed by 0.4 eV per atom on average, and a compound carries its elements' errors in proportion.", "The states at the Fermi level are averaged over about 0.1 eV.", "The formation energy is relative to hcp Sc (ferromagnetic in r²SCAN, unlike the real metal; the moments lower that metal by about 40 meV per Sc atom), ferromagnetic fcc Co (lower in r²SCAN than its usual form) and fcc Pt.", "r²SCAN puts the magnetic metals Cr, Fe and Co too low in energy beside many of their compounds, so one that has been made can seem unstable, most of all where that element is among its competing phases. In our tests, the formation energies of CoSb, Co₂P, Zr₂Co, HfCo₂, FeGe, FeSi and Cr₃Si lay about 0.1 to 0.2 eV per atom above measured ones, but those of Pt's alloys with Cr or Fe (CrPt₃, FePt, FePt₃ and Fe₃Pt) lay about as far below.", "r²SCAN can give a metal moments that are too large, or that the real one lacks, and can choose the wrong order."], "caution": "Some of these results are doubtful; see the notes after them.", "values": {"formation_energy_eV_per_atom": -0.855, "energy_above_hull_meV_per_atom": 0, "cohesive_energy_eV_per_atom": 5.47, "band_gap_eV": 0.0, "states_at_fermi_level_per_eV_per_atom": 0.35, "unenhanced_sommerfeld_coefficient_mJ_per_K2_per_mol_of_atoms": 0.82, "density_g_per_cm3": 8.49, "volume_Å3_per_atom": 16.81, "magnetic_order": "ferromagnetic", "kind_of_order_is_decided_in_this_method": true, "net_moment_μB_per_formula_unit": 0.75, "formation_energy_with_spin_orbit_eV_per_atom": -0.846, "band_gap_with_spin_orbit_eV": 0.0, "states_at_fermi_level_with_spin_orbit_per_eV_per_atom": 0.36, "dimensions_of_bonding": 3, "is_polar": false, "nearest_neighbours_Å": {"Sc–Co": 2.8, "Sc–Pt": 2.8}, "neighbours": {"Sc": "4 Co at 2.80 Å, 4 Pt at 2.80 Å and 6 Sc (4 at 3.20 and 2 at 3.29 Å)", "Co": "8 Sc at 2.80 Å, 4 Pt at 3.20 Å and 2 Co at 3.29 Å", "Pt": "8 Sc at 2.80 Å, 4 Co at 3.20 Å and 2 Pt at 3.29 Å"}, "lowest_mixture_of_other_formulas": [{"formula": "Sc3CoPt2", "space_group": "Cmmm", "share_of_atoms": 0.6, "formation_energy_eV_per_atom": -1.009, "structure_is_from": "Alexandria"}, {"formula": "Sc4Co3Pt", "space_group": "R-3m", "share_of_atoms": 0.4, "formation_energy_eV_per_atom": -0.591, "structure_is_by_analogy": true}], "energy_above_that_mixture_meV_per_atom": -13}, "structure": {"cell": {"a": 4.524, "c": 3.285}, "sites": [["Sc", "2e", 0, 0.5, 0.5], ["Co", "1a", 0, 0, 0], ["Pt", "1c", 0.5, 0.5, 0]], "relaxed_in": "r²SCAN", "before_relaxation": {"source": "a calculated one from the Alexandria database", "space_group": "P4/mmm", "cell": {"a": 4.547, "c": 3.248}, "sites": [["Sc", "2e", 0, 0.5, 0.5], ["Co", "1a", 0, 0, 0], ["Pt", "1c", 0.5, 0.5, 0]]}}, "notes_on_the_results": {"notes": ["Another structure of this formula, one from the Materials Project in space group Fm-3m, lies 2 meV per atom below the crystal, which counts as a tie, and has nearly the same volume."]}, "run_times": {"relaxation_and_ground_state": ["The learned potential PET-OMat, first guess at the structure, which DFT may not use (4 atoms): 8 s on 4 vCPUs (AMD EPYC).", "r²SCAN single point, 13 runs: from 6 s (4 atoms, 175 k-points, spin-polarised) to 34 s (8 atoms, 360 k-points, spin-polarised, light settings) on 4 vCPUs (Intel Xeon), summing to 3.0 min.", "r²SCAN single point, 4 runs (spin-polarised): from 10 s (16 atoms, 196 k-points, light settings) to 38 s (16 atoms, 216 k-points, light settings) on 16 vCPUs (Intel Xeon), summing to 83 s.", "r²SCAN relaxation (4 atoms, 588 k-points, spin-polarised, 5 steps): 17 s on 4 vCPUs (Intel Xeon).", "r²SCAN relaxation, 3 runs (spin-polarised, 4 steps): from 13 s (4 atoms, 3,146 k-points) to 39 s (8 atoms, 1,584 k-points) on 16 vCPUs (Intel Xeon), summing to 72 s.", "r²SCAN single point with band energies (4 atoms, 3,168 k-points, bands at 312 k-points, spin-polarised): 15 s on 16 vCPUs (Intel Xeon).", "r²SCAN single point with density of states (4 atoms, 2,662 k-points, spin-polarised): 14 s on 16 vCPUs (Intel Xeon).", "r²SCAN+SOC single point with density of states (4 atoms, 2,662 k-points): 26 s on 16 vCPUs (AMD EPYC).", "Together these used 70 vCPU-minutes."]}}